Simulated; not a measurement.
{"molecule": "MnCp(CO)(SMe2)", "what": "How carbonyl(cyclopentadienyl)(dimethyl sulfide)manganese ionises, takes up an electron and breaks into ions, in the gas", "formula": "C8H11MnOS", "ligands": {"Cp": "cyclopentadienyl", "CO": "carbonyl", "SMe2": "dimethyl sulfide"}, "about": "Each species is calculated as one molecule in vacuum, in its lowest form found. Molecules are chosen to fill series, and some have never been made.", "series": ["The ions of MCp(CO)(SMe2), in the gas", "The ions of MnCp(CO)L (L neutral), in the gas", "Ions by the loss of Cp from MCp(CO)(SMe2), in the gas", "Ions by the loss of Cp from MnCp(CO)L (L neutral), in the gas", "Ions by the loss of CO from MCp(CO)(SMe2), in the gas", "Ions by the loss of CO from MnCp(CO)L (L neutral), in the gas", "Ions by the loss of SMe2 from MCp(CO)(SMe2), in the gas", "Ions by the loss of L from MnCp(CO)L (L neutral), in the gas"], "method": {"program": "PySCF 2.15.1, with density fitting. Our own code converges most of its orbitals, by direct minimisation, moves the atoms, and does some of its sums in a faster order.", "structures": "Relaxed in ωB97X-D3(BJ) and def2-TZVP (def2-SVP on C and H past 12 atoms), with core potentials beyond Kr, and with diffuse s and p functions for an anion. Differences of its forces gave the harmonic vibrations. Hirshfeld's charges and spins rest on spherical, spin-restricted Hartree–Fock atoms in their ground configurations, with fractional fillings.", "search": "A neutral's shapes, conformers and spins were searched with the learned potential OrbMol-v2, and then with DFT. Each ion was relaxed in its likely spins, first in def2-SVP, from the neutral's structure, from forms that the potential proposed and, with up to 8 atoms, from stretched and bent ones. It's the lowest form that any start reached, even if its bonds changed. Other isomers weren't searched for, and may lie lower. For MnCp(CO)(SMe2)⁻, a low form with other bonds that the search had passed over was then tried in ωB97M-V. DFT then also relaxed MnCp(CO)(SMe2)⁻ and MnCp(SMe2)⁻ from the potential's forms with an S–C bond of the dimethyl sulfide broken. No neutral had such a start, so an affinity to one of those forms includes the energy of its change of bonds. Whatever its spin, such a further form is given only if, with the shared terms, it's over 0.05 eV below the first in ωB97M-V, and below it in another functional too.", "energies": "Differences of single points on those structures, with all electrons and scalar relativity (X2C), in x2c-TZVPPall with diffuse s, p and d functions (on H, x2c-TZVPall with a diffuse s). Each electronic state is the lowest found in ωB97X-D3(BJ), and the other methods start from it. Open shells are unrestricted, and so is a singlet where that was found to lower it. The main method is ωB97M-V, whose VV10 term is added after convergence, and B2GP-PLYP is a double hybrid. Each species has the spin that is lowest in ωB97M-V, unless all three other functionals put another lower. PBE0, and r²SCAN more so, tend to spread a hole or an extra electron too widely, which makes such ions too stable. An anion counts only if it holds its electron, in ωB97M-V and at its own structure, since the energy of one that doesn't depends on the basis.", "shared_terms": "Every method's value includes the same spin–orbit shift, from two-component X2C with Boettger's screening, in a split-valence basis, with 30% exact and 70% non-collinear Slater exchange, whose spin part is scaled where a transition metal's spin would otherwise change. In tests that scaling itself lowered a state by up to 0.14 eV (2% of an ionisation energy), and which states had it isn't recorded. The shift can also miss much of a degenerate level's lowering, which matters most in small radicals of heavy metals. Adiabatic values and thresholds are for 0 K, with the same unscaled zero-point energies. Vertical ones have none. An affinity is positive where the anion lies below the neutral.", "neutrals_whose_search_was_refined_in_PBE0-D3(BJ)_in_dft": ["MnCp(CO)(SMe2)", "Cp", "CO", "Me2S"]}, "checks_against_measurements": ["On 24 measured vertical ionisation energies of transition metals' compounds (d⁰ and d¹⁰ halides and oxides, metallocenes and two carbonyls), ωB97M-V is off by a mean of 0.22 eV (2.3%), which passes the limit of 5% that was set beforehand, as do its trends. It had no case like this one, so this counts as unchecked.", "On 23 measured adiabatic ionisation energies of transition metals' compounds (small oxides, carbonyls, Cp compounds and three monofluorides), ωB97M-V is off by a mean of 0.22 eV (2.9%), which passes the limit of 5% that was set beforehand, as do its trends. It had no case like this one, so this counts as unchecked.", "On 36 measured adiabatic electron affinities of transition metals' compounds (mostly oxides and carbonyls, with only two halides), ωB97M-V is off by a mean of 0.20 eV (9.8%), which passes the limit of 12% that was set beforehand, as do its trends. It had no case like this one, so this counts as unchecked.", "On 14 measured vertical detachment energies (two thirds of them of metal halides' closed-shell anions), ωB97M-V is off by a mean of 0.13 eV (2.7%), but that is too few to judge. It gave no value for 1 more. Its mean signed error is -2.0%, and its largest is 0.22 eV. Its differences between related molecules are 17% off, and 5 of the 5 that are clearly not zero have the right sign. The other methods' mean errors are PBE0-D3(BJ) 11.1% on 14, r²SCAN-D4 15.0% on 14, B2GP-PLYP-D3(BJ) 5.4% on 14, CCSD(T) 1.2% on 14.", "On 16 measured thresholds of dissociative ionisation (of halomethanes, three hydrides and three carbonyls), ωB97M-V is off by a mean of 0.25 eV (2.1%), which passes the limit of 3% that was set beforehand, as do its trends. It had no case like this one, so this counts as unchecked.", "Vertical affinities and the other thresholds have no check of their own."], "check_of_the_search": "120 of these molecules, of up to 25 atoms, were drawn at random and calculated again from other starts, with twice the search. Of 63 main-group ones, 59 kept their ionisation energies and adiabatic affinity within 0.05 eV (about 0.5% of an ionisation energy), and in 1 a value changed by over 0.2 eV or only one search found the ion. Of 57 with a transition metal, 54 kept their ionisation energies and adiabatic affinity within 0.05 eV (about 0.5% of an ionisation energy), and in none a value changed by over 0.2 eV or only one search found the ion.", "check_in_a_second_code": "Psi4 1.11 repeated ωB97M-V's single points for 56 small molecules drawn at random, from its own first guess and with no search for the electronic state. Of 99 adiabatic ionisation energies and affinities, 88 agree within 0.02 eV (about 0.2% of an ionisation energy, or 1% of an affinity), and 9 differ by over 0.1 eV. In 8 of those Psi4's total energies are the higher, as they would be if it stopped in a higher state. The median difference is 0.3 meV. ", "doubts": ["Some of these results are doubtful; see the notes after them."], "ionisation": {"vertical_ionisation_energy": {"eV": {"ωB97M-V": 5.96, "PBE0-D3(BJ)": 5.95, "r²SCAN-D4": 6.15, "B2GP-PLYP-D3(BJ)": 5.69}, "agreement": "They agree on its sign, and span 0.46 eV (8% of ωB97M-V's).", "of_which_eV": {"spin–orbit": 0.0}}, "adiabatic_ionisation_energy": {"eV": {"ωB97M-V": 5.46, "PBE0-D3(BJ)": 5.59, "r²SCAN-D4": 6.35, "B2GP-PLYP-D3(BJ)": 5.28}, "agreement": "They agree on its sign, and span 1.07 eV (20% of ωB97M-V's).", "of_which_eV": {"zero-point": -0.07, "spin–orbit": 0.0}}, "the_ion's_relaxation_from_the_neutral's_structure_in_ωB97M-V_eV": -0.43, "the_orbital_that_is_emptied_in_ωB97M-V": {"percent_on": {"Mn 3d": 69, "C 2p": 18, "O 2p": 11}, "rms_radius_Å": 1.4, "without_that_electron_it_is_a": "quartet"}}, "attachment": {"adiabatic_electron_affinity": {"the_ion_is": "rearranged", "eV": {"ωB97M-V": 2.1, "PBE0-D3(BJ)": 2.06, "r²SCAN-D4": 1.38, "B2GP-PLYP-D3(BJ)": 2.23}, "agreement": "They agree on its sign, and span 0.85 eV (40% of ωB97M-V's).", "of_which_eV": {"zero-point": 0.15, "spin–orbit": 0.0}}, "anion's_vertical_detachment_energy": {"the_ion_is": "rearranged", "eV": {"ωB97M-V": 2.54, "PBE0-D3(BJ)": 2.18, "r²SCAN-D4": 1.84, "B2GP-PLYP-D3(BJ)": 2.4}, "agreement": "They agree on its sign, and span 0.70 eV (28% of ωB97M-V's).", "of_which_eV": {"spin–orbit": 0.0}}, "the_extra_electron's_orbital_in_the_relaxed_anion_in_ωB97M-V": {"percent_on": {"C 2p": 36, "Mn 3d": 15, "O 2p": 15, "S 3p": 14, "C 2s": 8, "beyond the free atoms' filled and partly filled shells": 5}, "rms_radius_Å": 2.4, "without_that_electron_it_is_a": "quintet"}, "notes": ["At the neutral's structure, MnCp(CO)(SMe2)⁻ isn't bound in these calculations, so no vertical affinity is given.", "MnCp(CO)(SMe2)⁻ has 1 stretched or broken C–S bond (3.83 Å) and 1 new C–C contact at a bonding distance (1.54 Å).", "A spectrum is unlikely to show the adiabatic value, since that form is so unlike the neutral, and a barrier may lie between them.", "In ωB97M-V a quartet form of MnCp(CO)(SMe2)⁻ with its dimethyl sulfide whole, in loosely held pieces, lies 1.86 eV higher at 0 K, and gives an affinity of 0.23 eV. In the search's def2-SVP, the lowest form with the neutral's bonds is a quartet 2.4 eV above the lowest of all, and may not be a minimum.", "With its dipole of 4.6 D in ωB97M-V, the neutral may hold an electron very weakly at its own structure, farther out than these bases reach."]}, "breaking": {"a_threshold_is": "The least energy that an electron has to bring, for two parts at rest in their lowest forms. An ion can appear later than that, since no barrier or rate of breaking is calculated, and attachment happens only at the molecule's resonances, which aren't calculated either. A negative threshold means that the step gives out energy. To break a bond into neutrals or an ion pair, an electron usually has to excite the molecule first, which can take several eV more than the energy given. Only the breaks that are listed were calculated, and another, such as one within a ligand or the loss of H2 or HX, may need less.", "breaks": [{"parts": [{"species": "Mn(CO)(SMe2)", "name": "carbonyl(dimethyl sulfide)manganese", "spins": {"Mn(CO)(SMe2)": "quartet", "Mn(CO)(SMe2)⁺": "quintet", "Mn(CO)(SMe2)⁻": "quintet"}, "in_ωB97M-V_eV": {"adiabatic ionisation energy": 5.05, "adiabatic electron affinity, to Mn(CO)(SMe2)⁻ (rearranged)": 3.26}, "notes": ["Mn(CO)(SMe2)⁻ has 1 stretched or broken S–C bond (3.80 Å) and 1 new Mn–C contact at a bonding distance (2.13 Å).", "In the search's def2-SVP, the lowest form with the neutral's bonds is a quintet 0.2 eV higher, which may not be a minimum."]}, {"species": "Cp", "name": "cyclopentadienyl radical", "spins": {"Cp": "doublet", "Cp⁺": "triplet", "Cp⁻": "singlet"}, "in_ωB97M-V_eV": {"adiabatic ionisation energy": 8.32, "adiabatic electron affinity": 1.78}}], "thresholds": [{"bond dissociation energy at 0 K": "MnCp(CO)(SMe2) → Mn(CO)(SMe2) + Cp", "eV": {"ωB97M-V": 3.78, "PBE0-D3(BJ)": 3.53, "r²SCAN-D4": 3.69, "B2GP-PLYP-D3(BJ)": 4.03}, "agreement": "They agree on its sign, and span 0.50 eV (13% of ωB97M-V's).", "of_which_eV": {"zero-point": -0.21, "spin–orbit": 0.0}}, {"dissociative ionisation": "e⁻ + MnCp(CO)(SMe2) → Mn(CO)(SMe2)⁺ + Cp + 2 e⁻", "eV": {"ωB97M-V": 8.83, "PBE0-D3(BJ)": 8.75, "r²SCAN-D4": 9.31, "B2GP-PLYP-D3(BJ)": 8.92}, "agreement": "They agree on its sign, and span 0.56 eV (6% of ωB97M-V's).", "of_which_eV": {"zero-point": -0.2, "spin–orbit": 0.0}, "dissociation_energy_of_MnCp(CO)(SMe2)⁺_into_these_in_ωB97M-V_eV": 3.37}, {"dissociative ionisation": "e⁻ + MnCp(CO)(SMe2) → Mn(CO)(SMe2) + Cp⁺ + 2 e⁻", "eV": {"ωB97M-V": 12.1, "PBE0-D3(BJ)": 11.78, "r²SCAN-D4": 11.89, "B2GP-PLYP-D3(BJ)": 12.21}, "agreement": "They agree on its sign, and span 0.43 eV (4% of ωB97M-V's).", "of_which_eV": {"zero-point": -0.13, "spin–orbit": 0.0}, "dissociation_energy_of_MnCp(CO)(SMe2)⁺_into_these_in_ωB97M-V_eV": 6.64}, {"dissociative attachment": "e⁻ + MnCp(CO)(SMe2) → Mn(CO)(SMe2)⁻ (rearranged) + Cp", "eV": {"ωB97M-V": 0.52, "PBE0-D3(BJ)": 0.54, "r²SCAN-D4": 0.84, "B2GP-PLYP-D3(BJ)": 0.63}, "agreement": "They agree on its sign, and span 0.32 eV (62% of ωB97M-V's).", "of_which_eV": {"zero-point": -0.38, "spin–orbit": 0.0}, "dissociation_energy_of_MnCp(CO)(SMe2)⁻_into_these_in_ωB97M-V_eV": 2.62}, {"dissociative attachment": "e⁻ + MnCp(CO)(SMe2) → Mn(CO)(SMe2) + Cp⁻", "eV": {"ωB97M-V": 2.0, "PBE0-D3(BJ)": 1.8, "r²SCAN-D4": 2.0, "B2GP-PLYP-D3(BJ)": 2.19}, "agreement": "They agree on its sign, and span 0.39 eV (19% of ωB97M-V's).", "of_which_eV": {"zero-point": -0.21, "spin–orbit": 0.0}, "dissociation_energy_of_MnCp(CO)(SMe2)⁻_into_these_in_ωB97M-V_eV": 4.1}, {"ion pair": "e⁻ + MnCp(CO)(SMe2) → Mn(CO)(SMe2)⁺ + Cp⁻ + e⁻", "eV": {"ωB97M-V": 7.05, "PBE0-D3(BJ)": 7.02, "r²SCAN-D4": 7.63, "B2GP-PLYP-D3(BJ)": 7.08}, "agreement": "They agree on its sign, and span 0.61 eV (9% of ωB97M-V's).", "of_which_eV": {"zero-point": -0.2, "spin–orbit": 0.0}}]}, {"parts": [{"species": "MnCp(SMe2)", "name": "(cyclopentadienyl)(dimethyl sulfide)manganese", "spins": {"MnCp(SMe2)": "quintet", "MnCp(SMe2)⁺": "sextet", "MnCp(SMe2)⁻": "sextet"}, "in_ωB97M-V_eV": {"adiabatic ionisation energy": 4.82, "adiabatic electron affinity, to MnCp(SMe2)⁻ (rearranged)": 2.89}, "notes": ["MnCp(SMe2)⁻ has 1 stretched or broken C–S bond (3.88 Å) and 1 new Mn–C contact at a bonding distance (2.14 Å).", "In ωB97M-V a sextet form of MnCp(SMe2)⁻ with its dimethyl sulfide whole, in loosely held pieces, lies 2.21 eV higher at 0 K, and gives an affinity of 0.67 eV. In the search's def2-SVP, the lowest form with the neutral's bonds is a quartet 3.6 eV above the lowest of all, and may not be a minimum."]}, {"species": "CO", "name": "carbon monoxide", "spins": {"CO": "singlet", "CO⁺": "doublet"}, "in_ωB97M-V_eV": {"adiabatic ionisation energy": 14.21}, "notes": ["No form of CO⁻ was found that holds its electron and lies less than 1 eV above CO, in ωB97X-D3(BJ) and without zero-point energy."]}], "thresholds": [{"bond dissociation energy at 0 K": "MnCp(CO)(SMe2) → MnCp(SMe2) + CO", "eV": {"ωB97M-V": 1.0, "PBE0-D3(BJ)": 1.47, "r²SCAN-D4": 2.13, "B2GP-PLYP-D3(BJ)": 1.23}, "agreement": "They agree on its sign, and span 1.13 eV (113% of ωB97M-V's).", "of_which_eV": {"zero-point": -0.13, "spin–orbit": 0.0}}, {"dissociative ionisation": "e⁻ + MnCp(CO)(SMe2) → MnCp(SMe2)⁺ + CO + 2 e⁻", "eV": {"ωB97M-V": 5.81, "PBE0-D3(BJ)": 5.95, "r²SCAN-D4": 6.72, "B2GP-PLYP-D3(BJ)": 5.67}, "agreement": "They agree on its sign, and span 1.05 eV (18% of ωB97M-V's).", "of_which_eV": {"zero-point": -0.11, "spin–orbit": 0.0}, "dissociation_energy_of_MnCp(CO)(SMe2)⁺_into_these_in_ωB97M-V_eV": 0.35}, {"dissociative ionisation": "e⁻ + MnCp(CO)(SMe2) → MnCp(SMe2) + CO⁺ + 2 e⁻", "eV": {"ωB97M-V": 15.21, "PBE0-D3(BJ)": 15.45, "r²SCAN-D4": 15.97, "B2GP-PLYP-D3(BJ)": 15.26}, "agreement": "They agree on its sign, and span 0.76 eV (5% of ωB97M-V's).", "of_which_eV": {"zero-point": -0.13, "spin–orbit": 0.0}, "dissociation_energy_of_MnCp(CO)(SMe2)⁺_into_these_in_ωB97M-V_eV": 9.75}, {"dissociative attachment": "e⁻ + MnCp(CO)(SMe2) → MnCp(SMe2)⁻ (rearranged) + CO", "eV": {"ωB97M-V": -1.89, "PBE0-D3(BJ)": -1.54, "r²SCAN-D4": -0.89, "B2GP-PLYP-D3(BJ)": -1.99}, "agreement": "They agree on its sign, and span 1.10 eV (58% of ωB97M-V's).", "of_which_eV": {"zero-point": -0.32, "spin–orbit": 0.0}, "dissociation_energy_of_MnCp(CO)(SMe2)⁻_into_these_in_ωB97M-V_eV": 0.21}, {"ion pair": "e⁻ + MnCp(CO)(SMe2) → MnCp(SMe2)⁻ (rearranged) + CO⁺ + e⁻", "eV": {"ωB97M-V": 12.32, "PBE0-D3(BJ)": 12.43, "r²SCAN-D4": 12.94, "B2GP-PLYP-D3(BJ)": 12.03}, "agreement": "They agree on its sign, and span 0.91 eV (7% of ωB97M-V's).", "of_which_eV": {"zero-point": -0.31, "spin–orbit": 0.0}}]}, {"parts": [{"species": "MnCp(CO)", "name": "carbonyl(cyclopentadienyl)manganese", "spins": {"MnCp(CO)": "quintet", "MnCp(CO)⁺": "sextet", "MnCp(CO)⁻": "quartet"}, "in_ωB97M-V_eV": {"adiabatic ionisation energy": 6.1, "adiabatic electron affinity": 0.5}}, {"species": "Me2S", "name": "dimethyl sulfide", "spins": {"Me2S": "singlet", "Me2S⁺": "doublet"}, "in_ωB97M-V_eV": {"adiabatic ionisation energy": 8.57}, "notes": ["No form of Me2S⁻ was found that holds its electron and lies less than 1 eV above Me2S, in ωB97X-D3(BJ) and without zero-point energy."]}], "thresholds": [{"bond dissociation energy at 0 K": "MnCp(CO)(SMe2) → MnCp(CO) + Me2S", "eV": {"ωB97M-V": 0.66, "PBE0-D3(BJ)": 0.64, "r²SCAN-D4": 1.06, "B2GP-PLYP-D3(BJ)": 0.81}, "agreement": "They agree on its sign, and span 0.42 eV (64% of ωB97M-V's).", "of_which_eV": {"zero-point": -0.1, "spin–orbit": 0.0}}, {"dissociative ionisation": "e⁻ + MnCp(CO)(SMe2) → MnCp(CO)⁺ + Me2S + 2 e⁻", "eV": {"ωB97M-V": 6.77, "PBE0-D3(BJ)": 6.85, "r²SCAN-D4": 7.51, "B2GP-PLYP-D3(BJ)": 6.63}, "agreement": "They agree on its sign, and span 0.88 eV (13% of ωB97M-V's).", "of_which_eV": {"zero-point": -0.08, "spin–orbit": 0.0}, "dissociation_energy_of_MnCp(CO)(SMe2)⁺_into_these_in_ωB97M-V_eV": 1.31}, {"dissociative ionisation": "e⁻ + MnCp(CO)(SMe2) → MnCp(CO) + Me2S⁺ + 2 e⁻", "eV": {"ωB97M-V": 9.23, "PBE0-D3(BJ)": 9.08, "r²SCAN-D4": 9.44, "B2GP-PLYP-D3(BJ)": 9.33}, "agreement": "They agree on its sign, and span 0.36 eV (4% of ωB97M-V's).", "of_which_eV": {"zero-point": -0.14, "spin–orbit": 0.0}, "dissociation_energy_of_MnCp(CO)(SMe2)⁺_into_these_in_ωB97M-V_eV": 3.77}, {"dissociative attachment": "e⁻ + MnCp(CO)(SMe2) → MnCp(CO)⁻ + Me2S", "eV": {"ωB97M-V": 0.16, "PBE0-D3(BJ)": 0.05, "r²SCAN-D4": 0.21, "B2GP-PLYP-D3(BJ)": 0.32}, "agreement": "They leave its sign open, as one is within 0.05 eV of zero, and span 0.27 eV (169% of ωB97M-V's).", "of_which_eV": {"zero-point": -0.16, "spin–orbit": 0.0}, "dissociation_energy_of_MnCp(CO)(SMe2)⁻_into_these_in_ωB97M-V_eV": 2.26}, {"ion pair": "e⁻ + MnCp(CO)(SMe2) → MnCp(CO)⁻ + Me2S⁺ + e⁻", "eV": {"ωB97M-V": 8.73, "PBE0-D3(BJ)": 8.48, "r²SCAN-D4": 8.59, "B2GP-PLYP-D3(BJ)": 8.84}, "agreement": "They agree on its sign, and span 0.36 eV (4% of ωB97M-V's).", "of_which_eV": {"zero-point": -0.2, "spin–orbit": 0.0}}]}], "notes": ["In ωB97M-V the lowest dissociative ionisation here is e⁻ + MnCp(CO)(SMe2) → MnCp(SMe2)⁺ + CO + 2 e⁻, at 5.81 eV. It's the lowest in the other methods too.", "In ωB97M-V the lowest dissociative attachment here is e⁻ + MnCp(CO)(SMe2) → MnCp(SMe2)⁻ (rearranged) + CO, at -1.89 eV. It's the lowest in the other methods too.", "Of the thresholds given, the lowest whose ion keeps its own bonds is e⁻ + MnCp(CO)(SMe2) → MnCp(CO)⁻ + Me2S, at 0.16 eV."]}, "structures": [{"species": "MnCp(CO)(SMe2)", "spin": "triplet", "⟨S²⟩_in_ωB97M-V": 2.07, "spins_relaxed": ["singlet", "triplet", "quintet"], "electronic_energies_of_other_low_spins_over_this_one_eV": {"quintet": {"ωB97M-V": 0.29, "PBE0-D3(BJ)": 0.24, "r²SCAN-D4": 0.7, "B2GP-PLYP-D3(BJ)": 0.41}, "singlet": {"ωB97M-V": 0.37, "PBE0-D3(BJ)": 0.37, "r²SCAN-D4": 0.2, "B2GP-PLYP-D3(BJ)": 0.06, "note": "This is a mixture of spins (⟨S²⟩ is 0.89 in ωB97M-V), so the pure singlet's gap may differ much. It's probably about twice as large."}}, "in_ωB97X-D3(BJ)": {"parts": [{"part": "Mn", "count": 1, "Hirshfeld_charge_e": 0.03, "Hirshfeld_spin": 2.02}, {"part": "Cp", "count": 1, "distances_Å": {"Mn–C": [2.177, 2.177, 2.197, 2.205, 2.232]}, "Hirshfeld_charge_e": -0.09, "Hirshfeld_spin": 0.07}, {"part": "CO", "count": 1, "distances_Å": {"Mn–C": 1.779}, "Hirshfeld_charge_e": -0.19, "Hirshfeld_spin": -0.13}, {"part": "SMe2", "count": 1, "distances_Å": {"Mn–S": 2.268}, "Hirshfeld_charge_e": 0.25, "Hirshfeld_spin": 0.04}], "angles_degrees": {"C–Mn–Cp": [128], "C–Mn–S": [97], "Cp–Mn–S": [135]}, "zero_point_energy_eV": 4.67, "atoms_Å": "Mn 0.000 0.000 0.000; C 1.339 -1.719 0.280; C 2.126 -0.526 0.257; C 1.982 0.072 -1.025; C 1.057 -0.703 -1.769; C 0.671 -1.832 -0.965; H 1.259 -2.414 1.117; H 2.782 -0.175 1.054; H 2.452 0.998 -1.356; H 0.730 -0.509 -2.790; H 0.006 -2.636 -1.278; C -1.573 0.289 -0.778; O -2.586 0.436 -1.327; C -2.152 0.983 2.391; S -0.428 1.144 1.910; C 0.351 0.341 3.316; H -2.428 -0.075 2.491; H -2.331 1.517 3.335; H -2.753 1.436 1.592; H 0.035 -0.709 3.386; H 0.103 0.876 4.244; H 1.436 0.381 3.152"}}, {"species": "MnCp(CO)(SMe2)⁺", "spin": "sextet", "⟨S²⟩_in_ωB97M-V": 8.76, "spins_relaxed": ["doublet", "quartet", "sextet"], "electronic_energies_of_other_low_spins_over_this_one_eV": {"quartet": {"ωB97M-V": 0.13, "PBE0-D3(BJ)": 0.09, "r²SCAN-D4": -0.39, "B2GP-PLYP-D3(BJ)": 0.23}}, "starts_relaxed": {"by the learned potential": 84, "by DFT": 7}, "in_ωB97X-D3(BJ)": {"parts": [{"part": "Mn", "count": 1, "Hirshfeld_charge_e": 0.38, "Hirshfeld_spin": 4.53}, {"part": "Cp", "count": 1, "distances_Å": {"Mn–C": [2.312, 2.315, 2.319, 2.321, 2.328]}, "Hirshfeld_charge_e": 0.02, "Hirshfeld_spin": 0.29}, {"part": "CO", "count": 1, "distances_Å": {"Mn–C": 2.408}, "Hirshfeld_charge_e": 0.21, "Hirshfeld_spin": 0.08}, {"part": "SMe2", "count": 1, "distances_Å": {"Mn–S": 2.46}, "Hirshfeld_charge_e": 0.4, "Hirshfeld_spin": 0.1}], "angles_degrees": {"C–Mn–Cp": [122], "C–Mn–S": [99], "Cp–Mn–S": [139]}, "zero_point_energy_eV": 4.595, "atoms_Å": "Mn 0.000 0.000 0.000; C 2.128 -0.895 -0.126; C 1.593 -0.867 -1.449; C 0.458 -1.723 -1.483; C 0.293 -2.289 -0.183; C 1.336 -1.793 0.649; H 3.024 -0.374 0.213; H 2.004 -0.309 -2.292; H -0.156 -1.942 -2.358; H -0.465 -3.021 0.103; H 1.513 -2.067 1.690; C -0.873 1.556 -1.617; O -1.224 2.217 -2.450; C -1.753 -0.517 2.794; S -1.020 0.941 2.031; C 0.408 1.219 3.093; H -1.035 -1.347 2.831; H -2.088 -0.253 3.806; H -2.626 -0.802 2.192; H 1.060 0.336 3.118; H 0.052 1.463 4.103; H 0.957 2.081 2.691"}}, {"species": "MnCp(CO)(SMe2)⁻", "spin": "sextet", "⟨S²⟩_in_ωB97M-V": 8.76, "spins_relaxed": ["doublet", "quartet", "sextet"], "electronic_energies_of_other_low_spins_over_this_one_eV": {"quartet": {"ωB97M-V": 0.53, "PBE0-D3(BJ)": 0.4, "r²SCAN-D4": -0.1, "B2GP-PLYP-D3(BJ)": 0.61}}, "starts_relaxed": {"by the learned potential": 56, "by DFT": 7}, "in_ωB97X-D3(BJ)": {"parts": [{"part": "Mn", "count": 1, "Hirshfeld_charge_e": 0.32, "Hirshfeld_spin": 4.56}, {"part": "Cp", "count": 1, "distances_Å": {"Mn–C": [2.526, 2.532, 2.535, 2.536, 2.548]}, "Hirshfeld_charge_e": -0.45, "Hirshfeld_spin": 0.21}, {"part": "CO", "count": 1, "distances_Å": {"Mn–C": 2.188}, "Hirshfeld_charge_e": -0.38, "Hirshfeld_spin": 0.08}, {"part": "SMe2", "count": 1, "distances_Å": {"Mn–S": 2.388}, "Hirshfeld_charge_e": -0.49, "Hirshfeld_spin": 0.15}], "angles_degrees": {"C–Mn–Cp": [122], "C–Mn–S": [110], "Cp–Mn–S": [127]}, "zero_point_energy_eV": 4.519, "atoms_Å": "Mn 0.000 0.000 0.000; C 1.568 -1.859 0.718; C 0.360 -2.076 1.433; C 0.176 -0.981 2.321; C 1.290 -0.099 2.177; C 2.149 -0.641 1.184; H 1.980 -2.513 -0.054; H -0.351 -2.884 1.256; H -0.665 -0.844 3.005; H 1.445 0.836 2.718; H 3.082 -0.198 0.830; C -1.637 -0.887 -1.149; O -2.099 -2.019 -0.985; C -2.271 -0.028 -2.252; S 0.391 2.249 -0.702; C 1.713 2.904 0.356; H -3.091 -0.560 -2.770; H -2.644 0.912 -1.809; H -1.491 0.268 -2.975; H 1.365 3.051 1.391; H 2.046 3.880 -0.032; H 2.583 2.231 0.383"}}], "notes_on_the_results": {"doubts": ["In the reference determinant of B2GP-PLYP-D3(BJ), MnCp(CO)(SMe2) is a mixture of spins (⟨S²⟩ is 2.57, against 2.00 for a pure triplet), which makes B2GP-PLYP-D3(BJ) less sure.", "The methods disagree on the spin of MnCp(CO)(SMe2)⁺: the quartet is lower in r²SCAN-D4, by up to 0.39 eV. The relaxed MnCp(CO)(SMe2)⁺ is taken as the sextet in every method.", "The methods disagree on the spin of MnCp(CO)(SMe2)⁻: the quartet is lower in r²SCAN-D4, by up to 0.10 eV. The relaxed MnCp(CO)(SMe2)⁻ is taken as the sextet in every method.", "In ωB97M-V, Mn(CO)(SMe2) is a mixture of spins (⟨S²⟩ is 4.19, against 3.75 for a pure quartet), and no energy is corrected for that.", "In the reference determinant of B2GP-PLYP-D3(BJ), Mn(CO)(SMe2)⁺ is a mixture of spins (⟨S²⟩ is 6.50, against 6.00 for a pure quintet), which makes B2GP-PLYP-D3(BJ) less sure.", "In ωB97M-V, Mn(CO)(SMe2)⁻ is a mixture of spins (⟨S²⟩ is 6.62, against 6.00 for a pure quintet), and no energy is corrected for that.", "In the reference determinant of B2GP-PLYP-D3(BJ), MnCp(SMe2) is a mixture of spins (⟨S²⟩ is 6.56, against 6.00 for a pure quintet), which makes B2GP-PLYP-D3(BJ) less sure.", "In the reference determinant of B2GP-PLYP-D3(BJ), MnCp(CO) is a mixture of spins (⟨S²⟩ is 6.73, against 6.00 for a pure quintet), which makes B2GP-PLYP-D3(BJ) less sure.", "In ωB97M-V, MnCp(CO)⁻ is a mixture of spins (⟨S²⟩ is 4.41, against 3.75 for a pure quartet), and no energy is corrected for that.", "In the reference determinant of B2GP-PLYP-D3(BJ), MnCp(CO)(SMe2) at the anion's structure is a mixture of spins (⟨S²⟩ is 6.75, against 6.00 for a pure quintet), which makes B2GP-PLYP-D3(BJ) less sure.", "In r²SCAN-D4 the adiabatic ionisation energy is above the vertical one, by up to 0.27 eV in electronic energy, which a method's own lowest structures and states couldn't give. These are single points on ωB97X-D3(BJ)'s, so at least one of the two values is poor there."]}, "run_times": ["ωB97X-D3(BJ) relaxations of a neutral species, with its vibrations, and its single points in four functionals and with spin–orbit coupling, and its ions at that structure, its Hartree–Fock orbitals and its dipole in small fields, in PySCF (22 atoms): 3,351 s on 16 vCPUs (AMD EPYC).", "search over the ions' shapes, conformers and spins, with the learned potential OrbMol-v2, 6 runs (9 to 22 atoms): 28 to 390 s each on 4 vCPUs (AMD EPYC).", "ωB97X-D3(BJ) relaxations of a cation, with its vibrations, and its single points in four functionals and with spin–orbit coupling, in PySCF (22 atoms): 3,220 s on 16 vCPUs (AMD EPYC).", "ωB97X-D3(BJ) relaxations of an anion, with its vibrations, and its single points in four functionals and with spin–orbit coupling, in PySCF (22 atoms): 3,656 s on 16 vCPUs (AMD EPYC).", "ωB97X-D3(BJ) relaxations of an anion, with a single point in ωB97M-V, in PySCF (22 atoms): 508 s on 8 vCPUs (Intel Xeon).", "ωB97X-D3(BJ) relaxations of an anion, with its vibrations, and its single points in four functionals and with spin–orbit coupling, in PySCF, 5 runs (12 to 22 atoms): 1,694 to 4,035 s each on 8 vCPUs (AMD EPYC, Intel Xeon).", "search over shapes, conformers and spins, with the learned potential OrbMol-v2, 3 runs (12 to 20 atoms): 22 to 99 s each on 4 vCPUs (AMD EPYC).", "ωB97X-D3(BJ) relaxations of a neutral species, with its vibrations, and its single points in four functionals and with spin–orbit coupling, and its ions at that structure, its Hartree–Fock orbitals and its dipole in small fields, in PySCF, 3 runs (12 to 20 atoms): 1,801 to 3,428 s each on 8 vCPUs (AMD EPYC).", "ωB97X-D3(BJ) relaxations of a cation, with its vibrations, and its single points in four functionals and with spin–orbit coupling, in PySCF, 3 runs (12 to 20 atoms): 673 to 1,716 s each on 8 vCPUs (AMD EPYC).", "ωB97X-D3(BJ) relaxations of a neutral species, with its vibrations, and its single points in four functionals and with spin–orbit coupling, and its ions at that structure, its Hartree–Fock orbitals and its dipole in small fields, in PySCF, 3 runs (2 to 10 atoms): 21 to 519 s each on 4 vCPUs (AMD EPYC).", "ωB97X-D3(BJ) relaxations of a cation, with its vibrations, and its single points in four functionals and with spin–orbit coupling, in PySCF, 3 runs (2 to 10 atoms): 26 to 537 s each on 4 vCPUs (AMD EPYC).", "ωB97X-D3(BJ) relaxations of an anion, with its vibrations, and its single points in four functionals and with spin–orbit coupling, in PySCF (10 atoms): 441 s on 4 vCPUs (AMD EPYC).", "ωB97X-D3(BJ) relaxations of an anion, in PySCF, 2 runs (2 to 9 atoms): 14 to 109 s each on 4 vCPUs (AMD EPYC)."]}